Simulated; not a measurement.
{"formula": "Ba2Sc2O5", "space_group": "P4/mmm", "property": "Seebeck coefficient against doping and temperature", "of": {"carriers": "holes"}, "method": {"name": "Boltzmann equation at a constant relaxation time, on HSE06's bands with spin–orbit coupling, as our own script fitted them to its levels and r²SCAN's", "program": "The DFT code and BoltzTraP2 26.3.1", "known_error": "In our only tests with gaps over 1 eV in r²SCAN, on three oxides and TiCoSb, whose gaps reach 2.2 eV, it fell short of all 14 measured coefficients, typically by a third. Our checks add no k-points between the lines that a note describes, so a value can occasionally be off by several times what they show, above all where many bands cross near an edge, as in a supercell."}, "notes": ["Each mass is that of one parabolic band with as many holes and the same conductivity or Seebeck coefficient.", "While one sign of carrier conducts, the coefficient depends on how the relaxation time changes with energy, and not on its length. The second set of values has scattering in proportion to the density of states, which in doped crystals missed measurements by more, nearly always falling short, and sometimes had the wrong sign.", "Doping only moves the Fermi level in the static crystal's bands, which is crude at 10²¹ per cm³. Phonon drag and polarons are left out, and whether the crystal can be so doped or so heated isn't calculated.", "The remaining notes are on the crystal's structure and ground state.", "The gap in r²SCAN is typically 20 to 30% too narrow, by our tests."], "caution": "Some of these results are doubtful; see the notes after them.", "structure": {"cell": {"a": 4.143, "c": 8.227}, "sites": [["Ba", "1a", 0, 0, 0], ["Ba", "1b", 0, 0, 0.5], ["Sc", "2h", 0.5, 0.5, 0.2389], ["O", "1c", 0.5, 0.5, 0], ["O", "4i", 0, 0.5, 0.2791]], "relaxed_in": "r²SCAN", "starting_structure": "a calculated one from the Alexandria database"}, "values": {"net_doping_per_cm3": [1e+18, 1e+19, 1e+20, 1e+21], "seebeck_coefficient_microvolt_per_K": {"300 K": [593, 395, 203, 80], "600 K": [698, 500, 305, 141], "900 K": [761, 563, 367, 185]}, "seebeck_coefficient_with_scattering_by_density_of_states_microvolt_per_K": {"300 K": [556, 357, 158, 32], "600 K": [631, 433, 237, 83], "900 K": [692, 493, 298, 126]}, "seebeck_coefficient_by_axis_microvolt_per_K": {"a": {"300 K": [593, 395, 203, 80], "600 K": [698, 500, 305, 141], "900 K": [761, 563, 366, 185]}, "c": {"300 K": [null, null, null, null], "600 K": [null, null, null, null], "900 K": [null, null, null, null]}}, "conductivity_over_relaxation_time_1e18_per_ohm_m_s": {"300 K": [0.02, 0.2, 1.9, 14], "600 K": [0.016, 0.16, 1.5, 13], "900 K": [0.014, 0.14, 1.4, 13]}, "conductivity_over_relaxation_time_by_axis_1e18_per_ohm_m_s": {"a": {"300 K": [0.03, 0.3, 2.9, 20], "600 K": [0.024, 0.24, 2.3, 20], "900 K": [0.021, 0.21, 2.1, 19]}, "c": {"300 K": [null, null, null, null], "600 K": [null, null, null, null], "900 K": [null, null, null, null]}}, "fermi_level_below_the_valence_band_top_eV": {"300 K": [-0.12, -0.06, 0.01, 0.12], "600 K": [-0.3, -0.18, -0.05, 0.1], "900 K": [-0.5, -0.32, -0.14, 0.07]}, "conductivity_mass_in_electron_masses": {"300 K": [1.4, 1.4, 1.5, 2.1], "600 K": [1.8, 1.8, 1.8, 2.1], "900 K": [2.0, 2.0, 2.1, 2.2]}, "seebeck_mass_in_electron_masses": {"300 K": [2.2, 2.2, 2.1, 2.8], "600 K": [2.4, 2.4, 2.5, 2.8], "900 K": [2.6, 2.6, 2.7, 2.8]}, "highest_power_factor_over_relaxation_time_1e10_W_per_m_K2_s": {"300 K": 8.7, "600 K": 26, "900 K": 43}, "doping_at_that_power_factor_per_cm3": {"300 K": 9e+20, "600 K": 1e+21, "900 K": 1e+21}, "seebeck_coefficient_at_that_power_factor_microvolt_per_K": {"300 K": 84, "600 K": 141, "900 K": 185}, "with_a_coefficient_of_at_least_100_microvolt_per_K": {"highest_power_factor_over_relaxation_time_1e10_W_per_m_K2_s": {"300 K": 8.6}, "doping_at_that_power_factor_per_cm3": {"300 K": 5e+20}, "seebeck_coefficient_at_that_power_factor_microvolt_per_K": {"300 K": 101}}, "gap_of_these_bands_eV": 2.95}, "ground_state": {"method": "r²SCAN", "program": "dft", "energy_above_hull_meV_per_atom": 48, "magnetic_order": "none"}, "notes_on_the_results": {"notes": ["The bands are r²SCAN's, corrected by a fit to HSE06's own levels at 42 k-points. Near the edges the fit misses a point that is left out of it by about 1 meV, on average.", "The bands have a gap of 2.95 eV, against a gap of 1.92 eV in r²SCAN with spin–orbit coupling.", "Within 0.3 eV of their top, the valence bands have maxima at M (one valley) and at A (one valley, 0.09 eV lower). Valleys with a barrier of under 15 meV between them count as one. Where two bands cross, the interpolation can make the crossing look like a valley.", "The sums count the calculated bands' states within 1.2 eV of the band edges, with BoltzTraP2's limit on the Fermi function's argument (fd._FD_XMAX) set to 60. For the second set, our script finds the mean squared velocity at each energy in bins of 0.005 meV, on up to eight randomly shifted k-meshes.", "BoltzTraP2 interpolated the bands from 202 k-points that symmetry leaves distinct, and misses further points near the edges by about 2 meV. The crystal's lattice planes lie up to 8.2 Å apart, so each k-point near a band edge was put on a line of 12 across the zone, at right angles to those planes. As a check, the sums were repeated with lines of half as many, and with a Fourier series that is smoother from one line to the next, each time with other random shifts. That changes the given tables of Seebeck coefficients and conductivities by 5% or less, with a coefficient's size taken as at least 86 μV/K and at most 500. Any that it changes by over 5%, or doesn't give, is null, as is an axis's coefficient wherever its conductivity is. So is any mass or power factor that rests on one, or itself changes by over 10%, or whose best doping isn't settled. The values along an axis are null wherever it conducts under 2% as well as the best, since the fit's errors of a few meV can exceed the bands' own dispersion along it.", "The values without an axis are for grains of all orientations side by side. It can conduct under 5% as well along c as it does at best, so the coefficient there is of little use.", "The highest power factor is sought among the dopings of 10¹⁷ to 10²¹ per cm³ that give the coefficient the carriers' own sign, and leave the Fermi level within 0.5 eV of the gap. At 600 and 900 K it is still rising at one of those limits. At 300 K its coefficient is under 100 μV/K in size, so the carriers' own conduction of heat would leave a poor thermoelectric.", "The remaining notes are on the crystal's structure and ground state.", "Another structure of this formula, one from the Materials Project in space group Pbam, lies 29 meV per atom below the crystal."]}, "run_times": {"this_property": ["r²SCAN+SOC single point with band energies, 2 runs (9 atoms, 64 k-points): 8 s (bands at 40 k-points) and 11 s (bands at 48 k-points) on 16 vCPUs (Intel Xeon).", "r²SCAN+SOC single point with band energies, 2 runs (9 atoms, 64 k-points): 16 s (bands at 3 k-points) and 19 s (bands at 12 k-points) on 4 vCPUs (Intel Xeon).", "Gaussian-process model of a hybrid's correction to the bands, 3 runs: 1 s each on 4 vCPUs (Intel Xeon), summing to 3 s.", "HSE06+SOC single point with band energies, 2 runs (9 atoms, 75 k-points, light settings): 91 s (bands at 18 k-points) and 99 s (bands at 12 k-points) on 16 vCPUs (Intel Xeon).", "r²SCAN+SOC single point with band energies (9 atoms, 64 k-points, bands at 137 k-points): 39 s on 16 vCPUs (Intel Xeon).", "BoltzTraP2, band interpolation and Boltzmann transport, 3 runs (9 atoms, 5 bands): from 9 s (117 irreducible k-points) to 14 s (202 irreducible k-points) on 4 vCPUs (AMD EPYC), summing to 34 s.", "BoltzTraP2, band interpolation and search for valleys (9 atoms, 5 bands, 71 irreducible k-points): 3 s on 4 vCPUs (AMD EPYC).", "Together these used 71 vCPU-minutes."]}}